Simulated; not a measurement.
{"series": "the reactions of one O vacancy (at O136, a vacancy of O) in a stack of amorphous HfO₂ on monolayer WSe₂, by the reagent", "what_changes": "the reagent", "about": "These values are gathered from the members' own records, and the series may have further members that aren't given here. A pair of members is compared in the methods that have both. The methods disagree on it if two put it in opposite orders, each by more than any stated margin, and it's otherwise too close to tell if one is within that margin. Signs are counted likewise. A percentage is null where the mean size is within the margin. Agreement between methods doesn't show that they're right.", "quantities": [{"quantity": "the reverse barrier, in eV", "methods_and_checks": [{"for": ["H that leaves"], "about": "Plane-wave PAW DFT, with waves that fade out about a cutoff of 510 eV and end at 561, the one k-point (¼, ¼, ¼) and 0.01 eV of Gaussian smearing. A learned potential proposed each route, and r²SCAN and HSE06 each relaxed its ends and its elastic band, unless a member's note says otherwise. The other hybrids are single points on HSE06's path, and the other functionals on r²SCAN's. Each member has its own lowest route, so the partner atoms can differ, as well as what the series changes. A route has a start and an end. Each is this route's own local minimum, with the reactants or the products side by side, and their lowest form can lie well under it. In this stack r²SCAN has rVV10 and HSE06 has D3(BJ), and the others have no dispersion. Against 10 measured activation energies of H₂'s reaction with dangling bonds and of the H's loss, with zero-point terms, HSE06 was 0.35 eV off on average (16% of their size). That missed our marks, but beat predicting no change between like cases. The others' mean misses were: HISS 0.36 eV (17%), r²SCAN 0.39 eV (18%). At the Si and Ge of a channel, its barriers counted from H₂ in the gas were on average 0.33 eV too low (21%), and its energies to free an H atom 0.48 eV too high (18%). Some of the measured barriers count from H₂ dissolved in the oxide, which could move that first error by 0.1 eV (6%) either way. Those are all in Si, SiGe, SiC or SiO₂, and no other material's, passivant's or step's energy was checked."}, {"for": ["H₂"], "about": "Plane-wave PAW DFT, with waves that fade out about a cutoff of 510 eV and end at 561, the one k-point (¼, ¼, ¼) and 0.01 eV of Gaussian smearing. A learned potential proposed each route, and r²SCAN and HSE06 each relaxed its ends and its elastic band, unless a member's note says otherwise. The other hybrids are single points on HSE06's path, and the other functionals on r²SCAN's. Each member has its own lowest route, so the partner atoms can differ, as well as what the series changes. A route has a start and an end. Each is this route's own local minimum, with the reactants or the products side by side, and their lowest form can lie well under it. A site alone was relaxed once from the clean stack's structure, with no search for lower forms. In this stack r²SCAN has rVV10 and HSE06 has D3(BJ), and the others have no dispersion. Against 10 measured activation energies of H₂'s reaction with dangling bonds and of the H's loss, with zero-point terms, HSE06 was 0.35 eV off on average (16% of their size). That missed our marks, but beat predicting no change between like cases. The others' mean misses were: HISS 0.36 eV (17%), r²SCAN 0.39 eV (18%). At the Si and Ge of a channel, its barriers counted from H₂ in the gas were on average 0.33 eV too low (21%), and its energies to free an H atom 0.48 eV too high (18%). Some of the measured barriers count from H₂ dissolved in the oxide, which could move that first error by 0.1 eV (6%) either way. Those are all in Si, SiGe, SiC or SiO₂, and no other material's, passivant's or step's energy was checked."}], "members": [{"member": "H that leaves", "note": "The step is H in the O vacancy → the vacancy + H on a nearby anion, in a cell of charge +1. In r²SCAN the program warned that an end may lie above its minimum, which would make the barrier from it too low.", "HSE06": 0.12, "HISS": 0.2, "r²SCAN": 0.08}, {"member": "H₂", "note": "The step is the O vacancy + H₂ → 2 H on its cations. In HSE06 O101 has left its own site at the start, and lies 0.7 Å from the vacancy's. So the vacancy has moved, and the energies that use the start include that move. In HSE06 and r²SCAN an atom over 5 Å away moves by over 0.4 Å between the ends, so the energies may include a change in the stack itself. In r²SCAN the path passes a well of at least 0.22 eV, so it is more than one step, and only one of its tops was climbed. The two paths differ in whether Hf70–O145 changes, so some of the functionals' spread may come from that.", "HSE06": 2.27, "r²SCAN": 2.24, "RPBE": 2.19}], "agreement": {"margin": 0.05, "all methods": {"on_each_member's_sign": {"agree": 2, "disagree": 0}, "on_each_pair's_order": {"agree": 1, "disagree": 0}}, "r²SCAN against HSE06": {"on_each_member's_sign": {"agree": 2, "disagree": 0}, "on_each_pair's_order": {"agree": 1, "disagree": 0}, "mean_difference": -0.035, "mean_absolute_difference_as_percent_of_the_mean_size": 2.9, "mean_absolute_difference_in_changes_between_members_as_percent_of_their_mean_size": 0.5}}}]}